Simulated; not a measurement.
{"property": "capture of carriers at a defect's level", "host": "β-Ga₂O₃", "formula": "Ga2O3", "space_group": "C2/m", "defect": "Al on a site of Ga next to N on a site of O", "symbol": "Al_Ga–N_O", "level": "(0/-1)", "lies_on": "site 2 of Ga's 2 kinds (6 O at a mean 2.00 Å in the crystal) and site 2 of O's 3 kinds (4 Ga at a mean 2.01 Å in the crystal)", "method": "Every value is calculated by DFT, and not measured, in our plane-wave PAW DFT code. Each is under its method's name: the screened hybrid HSE06; DD-r²SCAN, which is r²SCAN with a share of 1/ε∞ = 0.265 of unscreened exact exchange; the middle-range hybrid HISS; or plain r²SCAN, whose gap is too narrow. The cell has 170 sites, on r²SCAN's lattice, with one mean-value k-point and smooth cutoffs centred on 510 eV (HSE06 and HISS) and 540 eV (DD-r²SCAN and r²SCAN). Each charge's start came from a search of many sites, shapes and spins in r²SCAN and HSE06, on an earlier build. HSE06 relaxed those starts. To find two states that a downhill path joins, one charge's structure is then given the other charge and relaxed. Each method relaxed both states at those spins, and followed each along the line through the minima, with closed shells kept unpolarised. Lower electronic states were searched for at both minima's structures, and not at the other points. The points take a looser SCF tolerance than the default, which moved a test's energy by under 0.2 meV. Where the carrier leaves its orbital on the defect, the difference of the two curves is extended as a straight line. Levels have Kumagai and Oba's correction (Phys. Rev. B 89, 195205), and count from that method's own band edges. The ions beyond the cell are added, as a second vibration that a point charge displaces, to the relaxation energies, Huang–Rhys factors, light, barriers and cross-sections. Cross-sections follow Alkauskas, Yan and Van de Walle (Phys. Rev. B 90, 075202), on each method's anharmonic curves. All take HSE06's electron–phonon coupling with the bands within 26 meV of the edge, uncorrected for the cell's charge, and a point charge's Sommerfeld factor at HSE06's harmonic mean mass. That analysis is by our own code. There is no spin–orbit coupling, dispersion term, vibrational entropy or narrowing of the gap by vibrations.", "lab_check": {"result": "This kind missed most of the marks that were set before it was compared with measurements. Only its levels passed. The figures are HSE06's, mostly for Si, Ge and GaN, and no gate oxide or silicon nitride was checked.", "levels": "Passed in HSE06 and DD-r²SCAN, and missed in the other two. 55 of 57 were found, and missed by 0.13 eV on average (10% of the gap), and by up to 0.67. DD-r²SCAN's missed by 0.13, HISS's by 0.18 and r²SCAN's by 0.28. Differences within a host missed by 0.14 eV, which is 90% of their mean size, though those over 0.2 eV had the right sign in 93% of pairs. The only three in oxides (Ga₂O₃ and ZnO) were all about 0.4 eV too shallow (34 to 71% of their depth). HSE06's gaps of GaN and AlN are 8% too narrow, and the other hybrids' 5 to 16% too wide. Oxides' gaps may be further off.", "relaxation_energies": "Missed. 20 were too large by 0.17 eV on average (53% of the measured mean), as an offset and not a factor, and the other hybrids' were larger still. In GaN about 0.07 eV of that comes from how the measured ones are defined. Changes within a host were good to 28%, and those over 0.1 eV had the right sign in 96% of pairs. Ten phonon energies were 37% too low, largely as they leave out the ions beyond the cell.", "light": "Missed. All 16 energies were too low, by 0.45 eV on average (17%; DD-r²SCAN's missed by 12% and HISS's by 11%) and by up to 1.3 in ZnO, though changes over 0.2 eV within a host all had the right sign. Ten widths in GaN were within 11% on average, but their order was unreliable.", "cross_sections": "Missed badly. 30 of 44 got a value. The 16 that release under three times their relaxation energy were off by a median factor of 10, and by up to 10⁵. The other 14 were off by a median factor of about 6,000, and by up to 10¹⁰ or more, nearly all too low, as were all 7 at attractive centres.", "barriers": "Missed. The cross-sections' own had a value for only 11, which missed by 0.02 eV on average, or as much as their size. Of the 16 classical barriers on the curves, 8 were under 0.1 eV, and the rest were 0.12 to 2.3 eV. So a high barrier or a small cross-section here doesn't show that the real capture is slow."}, "known_error": "A random sample, of 69 levels of 25 defects, was repeated in HSE06 in a cell about twice as large, at one k-point. In gaps over 2 eV the levels moved by 0.3% of the gap on average, the relaxation energies by 1.5% of their mean and the barriers by 5% of theirs. In narrower gaps those were 1.3%, 7% and 27%, the last mostly in a few cases. Cross-sections typically moved under twofold, but at worst by over 10⁵ (in Ge). By the later, fuller set of those repeats, about one in nine distances between the minima, and one in seven Huang–Rhys factors, moved by 10% or more. Searching 26 crossings in all coordinates changed their barriers by about 20% of their mean, and lowered 5 by over 0.1 eV. In a small cell, VASP's HSE06 repeated 172 sums of the two relaxation energies to 0.3% of their mean in the wider gaps, and to 0.5% in the narrower. In one more it ended in another electronic state, and was 55% higher. A barrier that rests on an extended curve is rough. Searching 61 defects again, with three times the random moves, found a lower state at 7 of their 183 stable charges (4%).", "definitions": "Q is the mass-weighted distance along the straight line from the higher charge's minimum (x = 0) to the lower's (x = 1). A charge's relaxation energy is its energy at the other's structure above its own minimum. Its phonon energy is from the cell's curvature along Q about that minimum, and its Huang–Rhys factor counts the phonons in its relaxation. A barrier on the curves is the least classical energy at which the two states meet, with the carrier at its band's edge. Tunnelling or a crossing off the line can make a real activation energy far lower, and a repulsive centre's field adds to it. Marcus's is (released − λ)²/4λ, for the mean relaxation energy λ, where the two are within twofold. A capture is inverted if it releases more than the final charge's relaxation energy. Light's energies are vertical ones, between the level and that band's edge. They're given where they lie in the gap and both charges keep the carrier on the defect, and don't show that it glows. A width is at half height, for a Gaussian. It takes one vibration along the line for all those in the cell, and so is narrower than they would give wherever soft and stiff ones both take part. A cross-section is for direct capture by many phonons alone, into one final structure, and is the coefficient over √(3kT/m), with the density-of-states mass. It leaves out capture through excited or hydrogen-like states, other vibrations, Auger capture and light, so a real one can be far larger. The carrier is taken to be in its band, though many oxides trap holes by themselves. A host's atom between the sites, with an empty site beside it, has sometimes just swung aside by about 1 Å, with its bonds whole. A small v is a vacancy.", "notes_with_values_in_HSE06_unless_they_name_another_method": ["In this host HSE06 traps a hole with no defect, about 0.24 eV from its band's edge. So a defect binds one only by as much as its level is deeper than that.", "Some of these results are doubtful; see the notes after them."], "band_gap_eV": {"HSE06": 4.21, "DD-r²SCAN": 5.54, "HISS": 5.39, "r²SCAN": 3.02}, "level_above_valence_band_eV": {"HSE06": 1.8, "DD-r²SCAN": 2.64, "HISS": 2.52, "r²SCAN": 1.02}, "distance_between_the_minima_u½Å": {"HSE06": 2.93, "DD-r²SCAN": 3.11, "HISS": 3.22, "r²SCAN": 2.65}, "longest_move_of_an_atom_Å": {"HSE06": 0.23, "DD-r²SCAN": 0.25, "HISS": 0.26, "r²SCAN": 0.2}, "part_of_each_relaxation_energy_from_ions_beyond_the_cell_eV": 0.3, "states": [{"charge": 0, "net_spin_μB": 1, "structure_in_HSE06": "One Al lies on a 6-fold site of Ga, with 5 O at 1.88 to 2.02 Å and 1 N at 1.99 Å. One N lies on a 4-fold site of O, with 3 Ga at 1.88 to 2.41 Å and 1 Al at 1.99 Å. Those two atoms are 1.99 Å apart.", "relaxation_is_a_rough_one_from_an_extended_curve_in": "r²SCAN", "relaxation_energy_eV": {"HSE06": 1.21, "DD-r²SCAN": 1.41, "HISS": 1.5, "r²SCAN": 0.98}, "phonon_energy_meV": {"HSE06": 30, "DD-r²SCAN": 31, "HISS": 30, "r²SCAN": 29}, "Huang_Rhys_factor": {"HSE06": 34.0, "DD-r²SCAN": 40.0, "HISS": 43.0, "r²SCAN": 27.0}}, {"charge": -1, "net_spin_μB": 0, "structure_in_HSE06": "One Al lies on a 6-fold site of Ga, with 5 O at 1.90 to 2.06 Å and 1 N at 1.96 Å. One N lies on a 4-fold site of O, with 3 Ga at 1.85 to 1.96 Å and 1 Al at 1.96 Å. Those two atoms are 1.96 Å apart.", "relaxation_energy_eV": {"HSE06": 1.57, "DD-r²SCAN": 1.71, "HISS": 1.78, "r²SCAN": 1.38}, "phonon_energy_meV": {"HSE06": 42, "DD-r²SCAN": 43, "HISS": 43, "r²SCAN": 42}, "Huang_Rhys_factor": {"HSE06": 34.0, "DD-r²SCAN": 37.0, "HISS": 38.0, "r²SCAN": 30.0}}], "electron_capture": {"reaction": "Al_Ga–N_O(0) + e⁻ → Al_Ga–N_O(-1)", "centre": "neutral", "energy_released_eV": {"HSE06": 2.41, "DD-r²SCAN": 2.9, "HISS": 2.87, "r²SCAN": 2.0}, "barrier_on_the_curves_eV": {"r²SCAN": 0.06}, "Marcus's_barrier_eV": {"HSE06": 0.18, "DD-r²SCAN": 0.29, "HISS": 0.23, "r²SCAN": 0.14}, "emitted_light_eV": {"HSE06": 0.83, "DD-r²SCAN": 1.2, "HISS": 1.09, "r²SCAN": 0.62}, "its_width_at_0_K_eV": {"HSE06": 0.59, "DD-r²SCAN": 0.6, "HISS": 0.6}, "absorbed_light_that_frees_the_carrier_eV": {"HSE06": 3.62, "DD-r²SCAN": 4.31, "HISS": 4.38}, "direct_multiphonon_cross_section_at_300_K_cm²": {"HSE06": 4.7e-17, "DD-r²SCAN": 2.2e-18, "HISS": 6.7e-18, "r²SCAN": 1.5e-16}, "its_range_among_the_hybrids_in_decades": 1.3, "in_HSE06": {"coupling_eV_per_u½Å": 0.01, "coupling_taken_at": "Al_Ga–N_O(-1)", "Sommerfeld_factor_at_300_K": 1.0, "coefficient_at_300_K_cm³_per_s": 1e-09, "cross_section_cm²": {"150 K": 2.4e-17, "450 K": 7.7e-17}, "its_activation_energy_near_300_K_eV": 0.03}}, "hole_capture": {"reaction": "Al_Ga–N_O(-1) + h⁺ → Al_Ga–N_O(0)", "centre": "attractive", "energy_released_eV": {"HSE06": 1.8, "DD-r²SCAN": 2.64, "HISS": 2.52, "r²SCAN": 1.02}, "barrier_rests_on_an_extended_curve_in": "HSE06, DD-r²SCAN, HISS and r²SCAN", "barrier_on_the_curves_eV": {"r²SCAN": 0.0}, "Marcus's_barrier_eV": {"HSE06": 0.03, "DD-r²SCAN": 0.19, "HISS": 0.12, "r²SCAN": 0.01}, "emitted_light_eV": {"HSE06": 0.59, "DD-r²SCAN": 1.23, "HISS": 1.01}, "its_width_at_0_K_eV": {"DD-r²SCAN": 0.52, "HISS": 0.55}, "absorbed_light_that_frees_the_carrier_eV": {"HSE06": 3.37, "DD-r²SCAN": 4.35, "HISS": 4.3, "r²SCAN": 2.4}, "doubts_on_the_cross_section": "A value over 1.1e-14 cm² passes what s-wave scattering allows at 300 K, so it only shows that the capture is very fast.", "direct_multiphonon_cross_section_at_300_K_cm²": {"HSE06": 2e-14, "DD-r²SCAN": 2.9e-17, "HISS": 7.6e-16, "r²SCAN": 2.6e-13}, "its_range_among_the_hybrids_in_decades": 2.8, "in_HSE06": {"coupling_eV_per_u½Å": 0.017, "coupling_taken_at": "Al_Ga–N_O(0)", "Sommerfeld_factor_at_300_K": 28.0, "coefficient_at_300_K_cm³_per_s": 1.2e-07, "cross_section_cm²": {"150 K": 2.8e-14, "450 K": 2e-14}, "its_activation_energy_near_300_K_eV": 0.0}}, "agreement_between_methods": {"the_level_lies": {"in the gap's lower half": "HSE06, DD-r²SCAN, HISS and r²SCAN"}, "the_lower_barrier_on_the_curves_is": {"neither, within 0.05 eV or both too high": "HSE06", "the electron's": "DD-r²SCAN and HISS", "the hole's": "r²SCAN"}, "the_electron's_capture_is": {"inverted": "HSE06, DD-r²SCAN, HISS and r²SCAN"}, "the_hole's_capture_is": {"inverted": "HSE06, DD-r²SCAN, HISS and r²SCAN"}, "range_of_λ_among_the_hybrids_as_percent_of_its_mean": 16}, "atoms_in_HSE06": {"orbital_that_takes_the_carrier": "By Löwdin's projections at x = 0.5 and one k-point, which can make like atoms differ, it has 62% on N1 (mostly p) and 6% on Ga3 (mostly p), and 2% on the half of the atoms that is furthest from the defect.", "bonds_and_near_distances_that_change_most_Å_from_0_to_-1": ["Ga3–N1 2.405 → 1.964", "Ga3–O9 1.885 → 1.995", "Ga4–O7 2.101 → 2.027", "Ga3–O7 1.970 → 2.040", "O8–Ga5 2.101 → 2.032", "O8–Ga3 2.094 → 2.161"], "columns": "atom | place at x = 0, in Å from the defect's middle | move to x = 1, in Å | moments at x = 0 and 1, in μB | Bader charges likewise", "nearest_atoms": ["Al1 | 0.07 -0.67 -0.73 | 0.01 0.06 0.02 | 0.02 0.00 | 2.58 2.58", "N1 | -0.07 0.67 0.73 | 0.01 0.17 -0.13 | 0.70 0.00 | -1.33 -1.80", "O1 | 0.39 -2.12 -1.89 | -0.01 0.01 0.01 | 0.00 0.00 | -1.44 -1.43", "Ga1 | -1.47 0.85 1.99 | 0.09 0.02 -0.10 | 0.03 0.00 | 1.91 1.89", "O2 | -1.79 -0.67 -1.08 | -0.01 0.01 -0.01 | 0.00 0.00 | -1.43 -1.43", "O3 | 0.39 0.83 -1.88 | 0.06 -0.03 -0.06 | 0.03 0.00 | -1.43 -1.45", "O4 | 1.94 -0.70 -0.12 | 0.01 -0.03 0.00 | 0.01 0.00 | -1.43 -1.43", "Ga2 | 1.79 0.89 1.35 | -0.08 -0.01 0.01 | 0.02 0.00 | 2.00 1.98", "O5 | -0.10 -2.15 0.63 | 0.00 -0.01 0.01 | 0.02 0.00 | -1.41 -1.42", "Ga3 | 0.14 2.45 -0.87 | -0.06 -0.15 0.16 | 0.04 0.00 | 2.01 1.99", "O6 | 1.48 -0.66 2.50 | 0.01 -0.02 0.02 | 0.04 0.00 | -1.33 -1.35", "O7 | 1.95 2.40 -0.11 | 0.06 0.06 0.03 | 0.01 0.00 | -1.34 -1.35", "O8 | -0.08 3.89 0.64 | -0.01 0.07 0.04 | 0.01 0.00 | -1.34 -1.35", "Ga4 | 1.80 3.92 1.34 | 0.01 -0.01 -0.01 | 0.00 0.00 | 2.05 2.05", "O9 | 0.44 3.96 -1.96 | -0.04 -0.09 0.07 | 0.00 0.00 | -1.34 -1.34", "Ga5 | 0.08 5.46 -0.76 | -0.01 -0.06 0.01 | 0.00 0.00 | 2.05 2.05"]}, "curves_in_HSE06": {"columns": "x | Q in u½Å | the cell's energy in eV above its own minimum, of Al_Ga–N_O(0) | of Al_Ga–N_O(-1). Brackets mark a point that the curve leaves out, as one charge's electrons are changing their state there or before it, and a dash one that wasn't obtained.", "points": ["-1.65 | -4.84 | 2.605 | (6.436)", "-1.22 | -3.57 | 1.405 | 4.859", "-0.80 | -2.35 | 0.603 | 3.464", "-0.39 | -1.14 | 0.141 | 2.241", "0.00 | 0.00 | 0.000 | 1.278", "0.25 | 0.73 | 0.057 | 0.773", "0.50 | 1.46 | 0.229 | 0.373", "0.75 | 2.20 | 0.517 | 0.102", "1.00 | 2.93 | 0.915 | 0.000", "1.30 | 3.81 | (1.523) | 0.189", "1.52 | 4.45 | – | 0.643", "1.73 | 5.08 | – | 1.452", "1.93 | 5.66 | – | 2.663"]}, "host_crystal": {"primitive_cell_Å": ["0.0000 3.0398 0.0000", "-1.3888 0.0000 5.6410", "6.1283 -1.5199 0.0022"], "supercell_matrix": [[-2, -2, -1], [-4, 1, 0], [1, -1, -2]], "nearest_image_Å": 12.6, "means_over_directions_in_r²SCAN": {"optical_permittivity": 3.78, "static_permittivity": 11.0, "mean_longitudinal_optical_phonon_meV": 80}, "masses_of_one_band_and_valley_in_HSE06": {"electron": {"density_of_states": 0.27, "harmonic_mean": 0.27}, "hole": {"density_of_states": 3.7, "harmonic_mean": 3.6}}}, "notes_on_the_results": {"notes_with_values_in_HSE06_unless_they_name_another_method": ["This Al_Ga–N_O(0) lies 0.73 eV above the lowest that was found at that charge, which lies on site 2 of Ga's 2 kinds (6 O at a mean 2.00 Å in the crystal) and site 3 of O's 3 kinds (3 Ga at a mean 1.87 Å in the crystal). The level between the two charges' lowest states, which needs a change of site, is at 2.53 eV from the valence band's edge.", "In the search for starts this pair at 0 and -1 lay above its separated parts at every Fermi level, so there it isn't bound, and would last only while they can't move."]}, "run_times": ["HSE06 relaxation and search for lower electronic states in our DFT code, 4 runs (170 atoms): 21 to 39 s each on one H100.", "HSE06 in our DFT code: both charges' relaxations, the points of both curves, and the searches for lower electronic states (170 atoms): 246 s on one H100.", "HSE06 relaxation of the perfect supercell, and band edges in the primitive cell, in our DFT code (170 atoms): 19 s on one H200.", "HSE06 electron–phonon couplings with the band edges in our DFT code (170 atoms): 173 s on one H100.", "DD-r²SCAN in our DFT code: both charges' relaxations, the points of both curves, and the searches for lower electronic states (170 atoms): 266 s on one H100.", "DD-r²SCAN relaxation of the perfect supercell, and band edges in the primitive cell, in our DFT code (170 atoms): 17 s on one H200.", "HISS in our DFT code: both charges' relaxations, the points of both curves, and the searches for lower electronic states (170 atoms): 291 s on one H100.", "HISS relaxation of the perfect supercell, and band edges in the primitive cell, in our DFT code (170 atoms): 51 s on one H200.", "r²SCAN in our DFT code: both charges' relaxations, the points of both curves, and the searches for lower electronic states (170 atoms): 889 s on 32 vCPUs (Intel Xeon 6975P-C).", "r²SCAN relaxation of the perfect supercell, and band edges in the primitive cell, in our DFT code (170 atoms): 20 s on 32 vCPUs (AMD EPYC)."]}